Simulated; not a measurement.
{"formula": "SrAg2RuCl8", "space_group": "P-1", "property": "band gap", "method": {"name": "HSE06, without phonons or spin–orbit coupling", "program": "dft", "known_error": "In our one test on a magnet of a 4d or 5d metal HSE06's gap was about 2 eV wider than the measured one, and in 44 magnetic insulators of 3d metals it missed by 0.7 eV on average."}, "notes": ["Whether the gap is direct is judged in the zone of the magnetic cell, which is twice as large as the crystal's primitive cell and folds its bands.", "The remaining notes are on the crystal's structure and ground state.", "r²SCAN+rVV10 can choose the wrong magnetic order, or give one to a crystal that really has none."], "caution": "The crystal's structure or ground state is in some doubt; see the notes after the results.", "values": {"band_gap_eV": 1.17, "gap_type": "indirect, but nearly direct", "least_direct_gap_eV": 1.19}, "structure": {"cell": {"a": 6.329, "b": 6.198, "c": 8.152, "alpha": 66.22, "beta": 87.2, "gamma": 78.38}, "sites": [["Ag", "2i", 0.4771, 0.2519, 0.2237], ["Sr", "1a", 0, 0, 0], ["Ru", "1b", 0, 0, 0.5], ["Cl", "2i", 0.0345, 0.2967, 0.209], ["Cl", "2i", 0.1407, 0.2185, 0.6314], ["Cl", "2i", 0.3432, 0.8015, 0.4831], ["Cl", "2i", 0.4336, 0.7272, 0.0902]], "relaxed_in": "r²SCAN+rVV10", "starting_structure": "a calculated one from the Alexandria database"}, "ground_state": {"method": "r²SCAN+rVV10", "program": "dft", "energy_above_hull_meV_per_atom": 51, "band_gap_eV": 0.38, "magnetic_order": "antiferromagnetic"}, "notes_on_the_results": {"notes": ["The remaining notes are on the crystal's structure and ground state.", "The crystal's relaxation moved far from the starting structure.", "The ground state leaves out spin–orbit coupling, which is strong on Ru, and can change or remove the moments, and with them the order and any gap."]}, "run_times": {"this_property": ["HSE06 single point with band energies (24 atoms, 16 k-points, bands at 5 k-points, spin-polarised): 84 s on 32 vCPUs (Intel Xeon)."]}}